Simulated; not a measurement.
{"formula": "Ag2TeS3", "space_group": "Cc", "property": "point defect", "of": {"defect": "S vacancy", "site": ["S", "4a", 0.2598, 0.4601, 0.6801]}, "method": {"name": "r²SCAN supercell at one k-point, searched from several starting structures in PBEsol, corrected for its size, and set against HSE06's band edges", "program": "VASP 6.6.1, with our DFT code for the band edges and the permittivity, and pydefect 0.10.1 for the correction", "known_error": "Seven anion vacancies' levels were 0.6 eV from measured ones on average; formation energies were 0.5 eV off for Schottky and Frenkel pairs, nearly all in halides, and a like calculation of neutral oxygen vacancies was 0.8 eV off."}, "notes": ["Charges from +2 to 0 were calculated, in a supercell of 48 atoms whose images lie 11.4 Å apart. There, at one mean-value k-point, away from Γ, VASP relaxed nine defect structures with PBEsol, and then, with r²SCAN, the best at each charge that the defect held. A relaxation stops, often at its first step in the second functional, once it is predicted to gain under 4 meV more in the first or 8 meV in the second, and that gain is counted. One that runs out of steps may have up to 50 meV left. The size correction (after Kumagai and Oba) uses a static permittivity of 10.0 to 14.6 by axis. Of three sites it is on the one that is lowest at a charge of +2, by 0.05 and 0.14 eV in PBEsol. Its other charges were started only there, and on another site its levels may differ.", "The remaining notes are on the crystal's structure and ground state.", "r²SCAN puts Cu's and Ag's filled d levels too high, so such a compound's gap is typically 0.6 to 1.1 eV too narrow, and can close."], "caution": "Some of these results are doubtful; see the notes after them.", "values": {"host_band_gap_eV": 2.27, "stable_charges": [2, 0], "further_charges_may_be_stable": true, "transition_levels": [{"charges": "+2/0", "above_valence_band_eV": 0.49, "below_conduction_band_eV": 1.78}], "formation_energy_with_fermi_level_at_valence_band_top_eV": {"+2": -0.26, "+1": 0.39, "0": 0.72}, "formation_energy_with_fermi_level_in_mid_gap_eV": 0.72, "growth_for_these_energies": {"favours_the_defect": "most", "chemical_potentials_from_elements_at_0_K_eV": {"S": -0.08}, "in_equilibrium_with": ["elemental Te", "solid Ag₂S from the Materials Project"]}, "opposite_growth": {"chemical_potentials_from_elements_at_0_K_eV": {"S": 0.0}, "in_equilibrium_with": ["elemental S"], "adds_to_formation_energy_eV": 0.08}, "capture_of_a_carrier": {"charge_before": 2, "captures": "electron", "zero_phonon_line_eV": 1.62, "relaxation_energy_eV": 0.2, "mean_phonon_energy_meV": 33, "huang_rhys_factor": null, "classical_barrier_to_nonradiative_capture_eV": 2.49, "emission_peak_if_radiative_eV": 1.41, "emission_width_at_300_K_eV": 0.26}}, "structure": {"cell": {"a": 6.832, "b": 11.562, "c": 7.987, "beta": 115.79}, "sites": [["Ag", "4a", 0, 0.0499, 0], ["Ag", "4a", 0.004, 0.2808, 0.455], ["Te", "4a", 0.0149, 0.3954, 0.9857], ["S", "4a", 0.2308, 0.2287, 0.1007], ["S", "4a", 0.2598, 0.4601, 0.6801], ["S", "4a", 0.281, 0.128, 0.6375]], "relaxed_in": "r²SCAN", "starting_structure": "a measured one from the Crystallography Open Database"}, "ground_state": {"method": "r²SCAN", "program": "our DFT code", "energy_above_hull_meV_per_atom": 0, "magnetic_order": "none"}, "notes_on_the_results": {"notes": ["Aligned by the mean electrostatic potential, HSE06's valence-band top lies 0.47 eV below r²SCAN's, and its conduction-band bottom 0.23 eV above r²SCAN's, whose gap is 1.57 eV with the supercell's settings. These values leave out spin–orbit coupling, which narrows the ground state's gap by 0.04 eV. Unless it is said below, a deep level stays put while those edges move, so its depth changes by that edge's shift.", "The level (+2/0) takes more than one electron at once (negative U), and there the charge +1 lies 0.16 eV higher.", "At a charge of +2, its nearest Te (at first 2.40 Å away) moves about 0.45 Å outwards, and its 3 nearest Ag (at first 2.58 to 2.80 Å away) move by 0.4 to 0.7 Å outwards. At a charge of 0, its nearest Te (at first 2.40 Å away) moves about 0.5 Å inwards, and its 3 nearest Ag (at first 2.58 to 2.80 Å away) move by up to 0.6 Å outwards and 0.3 Å inwards.", "At a charge of +2 the defect can capture an electron from the conduction-band bottom, which frees 1.62 eV. The atoms then move, by 10.3 amu^½ Å in mass-weighted distance, and give 0.20 eV to phonons, so the emission peaks at 1.41 eV. Of that relaxation, 0.08 eV is the correction for the cell's size, mostly for the ions' polarisation beyond it. The motion and its forces are only those within the cell. By the forces that set off that motion, the phonons' mean energy is 33 meV, and so the Huang–Rhys factor is 6.0. That makes the band 0.19 eV wide at half its height in the cold, and 0.26 eV at 300 K. The two states' parabolas cross 2.5 eV up, which is the classical barrier to capture without light. Any error in HSE06's gap passes into these energies. This capture is at the level (+2/+1), 0.66 eV above the valence-band top and 1.62 eV below the conduction-band bottom. That isn't among the levels above, since the state at a charge of +1 misses being stable by 0.16 eV where it comes nearest. In that state, with one unpaired electron and 51% of the atoms' spin on one Te and one S, its nearest Te (at first 2.40 Å away) moves about 0.8 Å outwards, and its 3 nearest Ag (at first 2.58 to 2.80 Å away) move by 0.5 to 0.7 Å outwards. Stiff modes rule the phonons' mean energy, and far softer ones the atoms' motion, so that Huang–Rhys factor can't be trusted. The electron is taken from its band's edge, though by this method it first traps itself in this crystal, by perhaps 0.16 eV, which would lower the zero-phonon line by as much. In our tests in GaN, this method's emission peaks were 0.15 to 0.9 eV too low.", "No run was made at a negative charge, since the search stops where PBEsol shows no level of the defect's own for more electrons, so such a state isn't ruled out.", "A separate search, for the crystal's doping limits, found this defect lower, with a formation energy at the valence-band top of 2.68 eV at a charge of −1 and 4.15 eV at −2, though perhaps on another site. So a stable charge or a level may be missing or wrong here.", "With the Fermi level less than 0.13 eV above the valence-band top its energy is below zero, so it would form until it had pushed the Fermi level back."]}, "run_times": {"this_property": ["Our DFT code, r²SCAN single point (12 atoms, 36 k-points): 12 s on 4 vCPUs (Intel Xeon).", "Our DFT code, HSE06 single point with band energies (12 atoms, 36 k-points, bands at 3 k-points): 1.9 min on 16 vCPUs (Intel Xeon).", "Our DFT code, r²SCAN single point with band energies (12 atoms, 84 k-points, bands at 4 k-points): 25 s on 4 vCPUs (Intel Xeon).", "Our DFT code, r²SCAN DFPT Γ-point phonons, permittivity and Born charges with their ground state (12 atoms, 63 k-points, further k-points of its own for the field's response): 84 s on 16 vCPUs (AMD EPYC).", "pydefect, finite-size charge corrections, 10 runs: 2 to 3 s each on 4 vCPUs, summing to 23 s.", "Its runs, timed or not, include those on the perfect crystal, and any on an element, but not those behind its hull of competing phases."]}}